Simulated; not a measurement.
{"material": "amorphous Ti₀.₆Zr₀.₄O₂ on monolayer MoTe₂", "family": "amorphous insulators on monolayer channels", "design": {"channel": "MoTe2", "host": "Ti", "guest": "Zr", "share": 0.4, "nitrogen": 0}, "what": "one cell of amorphous Ti₀.₆Zr₀.₄O₂", "formula": "Ti21Zr14O70", "method": "Quenched from the melt with the learned potential PET-MAD, which also gave the vibrations, and relaxed with its cell in r²SCAN (our DFT code). The gap with vibrations is from one snapshot, so its difference from the gap at rest is noisy. A gap is at Γ. It passes over one filled level for every 20 anions, and up to as many empty ones that are spread over fewer than ten atoms. The optical permittivity is from r²SCAN in VASP.", "check_against_measurements": {"summary": "This method failed its check, against 20 barriers for holes by photoemission on MoS₂ and WS₂ of one or more layers. A change of insulator was 1.31 eV off (root mean square), where 0.5 was allowed and predicting no change gives 1.28. The values were 1.0 eV off, and the worst, one each of TiO₂ and ZnO, 2.5 eV. Three changes of channel on silica were 0.95 eV off, against 0.57. Six conduction edges by internal photoemission were from 0.4 eV too low to 1.4 eV too high. These figures are from before hydrogen was tethered to the anions in the melt. The channel's gap, which the barrier for electrons subtracts, is unchecked, as are the density, the permittivity and the bonds.", "properties": {}}, "caveats": ["By our own rule, a cell is partly crystallised if its cations' strongest Bragg peak is over half a perfect crystal's. Glassy ones have 0.15 to 0.4 of it, and some lie between.", "The hybrid's gaps of these glasses can miss those of real films by about 2 eV either way. Silica's is 9.9 eV against a measured 8.9 (Afanas'ev and Stesmans, 2000)."], "quench_ps": 14.7, "partly_crystallised": false, "density_g_cm3": 4.149, "optical_permittivity_zz": 4.487, "gap_ev": {"r2scan": 3.421, "hse06": 4.611, "dielectric_dependent_pbe0": 5.117, "dielectric_dependent_pbe0_with_vibrations": 5.062}, "cations": {"Ti": {"anions_around": 5.429, "median_bond_angstrom": 1.919}, "Zr": {"anions_around": 6.857, "median_bond_angstrom": 2.159}}, "largest_force_left_ev_angstrom": 0.026, "structure_from_learned_potential": {"lattice_angstrom": [[11.102, 0.0, 0.0], [0.0, 11.102, 0.0], [0.0, 0.0, 11.102]], "sites_fractional": [["O", 0.9376, 0.4927, 0.0037], ["O", 0.022, 0.6267, 0.1826], ["O", 0.7825, 0.6143, 0.168], ["O", 0.4228, 0.6408, 0.1678], ["O", 0.4248, 0.0162, 0.7283], ["O", 0.2188, 0.9698, 0.3727], ["Ti", 0.8775, 0.3289, 0.014], ["Ti", 0.3541, 0.4717, 0.1503], ["Zr", 0.0573, 0.1997, 0.1907], ["Ti", 0.5007, 0.7795, 0.0537], ["Ti", 0.1755, 0.8672, 0.0473], ["Ti", 0.7647, 0.6336, 0.5242], ["Ti", 0.8848, 0.8851, 0.0639], ["O", 0.0253, 0.4054, 0.2782], ["O", 0.2363, 0.5594, 0.2785], ["O", 0.4363, 0.1285, 0.9972], ["Ti", 0.9513, 0.1898, 0.5519], ["O", 0.8747, 0.2769, 0.422], ["O", 0.4072, 0.1615, 0.2519], ["Zr", 0.5347, 0.2926, 0.918], ["O", 0.2705, 0.9857, 0.9773], ["O", 0.5353, 0.0066, 0.1731], ["Zr", 0.5633, 0.607, 0.8134], ["Ti", 0.3446, 0.0827, 0.853], ["O", 0.881, 0.2076, 0.9095], ["O", 0.481, 0.4464, 0.2748], ["O", 0.2953, 0.4046, 0.6768], ["O", 0.7936, 0.9369, 0.8056], ["O", 0.5477, 0.43, 0.8128], ["O", 0.0594, 0.3071, 0.0433], ["Zr", 0.8104, 0.1184, 0.7764], ["Ti", 0.7671, 0.9571, 0.5019], ["O", 0.0289, 0.9267, 0.9997], ["Zr", 0.8381, 0.7615, 0.7783], ["O", 0.6343, 0.1259, 0.8592], ["O", 0.9832, 0.7551, 0.4132], ["O", 0.1892, 0.1113, 0.7927], ["O", 0.9824, 0.0396, 0.2114], ["Ti", 0.1113, 0.981, 0.7078], ["O", 0.6057, 0.7752, 0.1692], ["O", 0.178, 0.6302, 0.7171], ["O", 0.7694, 0.8005, 0.5514], ["O", 0.1452, 0.5272, 0.509], ["Zr", 0.061, 0.6934, 0.5735], ["O", 0.8927, 0.628, 0.6327], ["O", 0.211, 0.7731, 0.4999], ["O", 0.4188, 0.7941, 0.4008], ["Ti", 0.5696, 0.3131, 0.2174], ["O", 0.1171, 0.2049, 0.3629], ["O", 0.2977, 0.2685, 0.4685], ["Ti", 0.8544, 0.3828, 0.3116], ["O", 0.425, 0.7106, 0.9039], ["O", 0.5498, 0.9139, 0.9489], ["Zr", 0.1828, 0.3989, 0.3804], ["O", 0.8723, 0.2749, 0.1731], ["O", 0.6502, 0.7687, 0.7718], ["O", 0.6082, 0.6189, 0.0031], ["O", 0.6311, 0.5959, 0.6115], ["O", 0.8908, 0.8327, 0.2217], ["O", 0.1454, 0.8207, 0.2104], ["Ti", 0.9048, 0.6701, 0.2717], ["O", 0.8319, 0.2391, 0.6429], ["O", 0.764, 0.5904, 0.8285], ["O", 0.9728, 0.0692, 0.6889], ["O", 0.2528, 0.5154, 0.0287], ["O", 0.2174, 0.0941, 0.1785], ["Ti", 0.2817, 0.7258, 0.8116], ["Zr", 0.6046, 0.5973, 0.2298], ["Ti", 0.7776, 0.5704, 0.9894], ["Zr", 0.3354, 0.9069, 0.5408], ["O", 0.2386, 0.3538, 0.2058], ["O", 0.9211, 0.0203, 0.4632], ["Ti", 0.5425, 0.0674, 0.3364], ["Zr", 0.25, 0.2363, 0.6486], ["O", 0.2532, 0.8656, 0.7308], ["Ti", 0.2759, 0.1283, 0.3568], ["O", 0.6281, 0.6592, 0.3982], ["Ti", 0.2887, 0.5467, 0.6127], ["O", 0.7719, 0.0014, 0.0527], ["O", 0.6127, 0.2113, 0.3416], ["O", 0.3934, 0.5691, 0.4805], ["Ti", 0.5041, 0.6822, 0.5192], ["O", 0.7307, 0.4056, 0.9842], ["O", 0.1951, 0.0402, 0.5822], ["Ti", 0.6226, 0.0551, 0.0318], ["O", 0.3569, 0.8583, 0.1354], ["O", 0.4073, 0.6408, 0.6955], ["O", 0.0121, 0.8281, 0.6973], ["O", 0.4171, 0.0523, 0.4509], ["O", 0.6895, 0.0334, 0.6253], ["O", 0.3838, 0.2373, 0.8073], ["Zr", 0.0357, 0.9235, 0.3342], ["O", 0.4636, 0.3725, 0.0666], ["O", 0.8554, 0.7513, 0.9656], ["O", 0.0827, 0.2763, 0.6005], ["Zr", 0.2968, 0.7343, 0.2836], ["Zr", 0.0975, 0.4789, 0.1053], ["Ti", 0.3664, 0.041, 0.1203], ["O", 0.696, 0.4165, 0.2447], ["O", 0.6684, 0.9676, 0.3787], ["O", 0.1866, 0.7436, 0.9472], ["O", 0.8469, 0.5471, 0.3936], ["O", 0.6289, 0.2161, 0.0831], ["O", 0.4977, 0.8368, 0.6047], ["Zr", 0.5903, 0.9355, 0.7528]]}, "structure_after_r2scan": {"lattice_angstrom": [[11.132, -0.053, 0.082], [-0.053, 11.237, -0.014], [0.082, -0.014, 10.886]], "sites_fractional": [["O", 0.9435, 0.4826, 0.9981], ["O", 0.0267, 0.6228, 0.1777], ["O", 0.7898, 0.6099, 0.1576], ["O", 0.421, 0.6498, 0.1736], ["O", 0.4247, 0.0136, 0.7212], ["O", 0.211, 0.9775, 0.3741], ["Ti", 0.8892, 0.3163, 0.0058], ["Ti", 0.3554, 0.475, 0.1553], ["Zr", 0.0543, 0.1986, 0.1935], ["Ti", 0.4834, 0.8033, 0.0616], ["Ti", 0.1736, 0.87, 0.0531], ["Ti", 0.7642, 0.6382, 0.5163], ["Ti", 0.8825, 0.8844, 0.0563], ["O", 0.0257, 0.4028, 0.2762], ["O", 0.2356, 0.5571, 0.2835], ["O", 0.433, 0.1371, 0.9983], ["Ti", 0.9548, 0.1904, 0.5491], ["O", 0.8742, 0.2776, 0.4197], ["O", 0.4058, 0.1623, 0.2549], ["Zr", 0.5377, 0.295, 0.9161], ["O", 0.2748, 0.9828, 0.9775], ["O", 0.5298, 0.0048, 0.1727], ["Zr", 0.5642, 0.6032, 0.8226], ["Ti", 0.3495, 0.0813, 0.852], ["O", 0.8974, 0.1867, 0.9122], ["O", 0.4853, 0.4556, 0.2745], ["O", 0.2851, 0.4062, 0.6862], ["O", 0.7891, 0.9361, 0.799], ["O", 0.5457, 0.4294, 0.8068], ["O", 0.0673, 0.3028, 0.0419], ["Zr", 0.8098, 0.1148, 0.7768], ["Ti", 0.7633, 0.9586, 0.4999], ["O", 0.0311, 0.9257, 0.9952], ["Zr", 0.8327, 0.7616, 0.7724], ["O", 0.6366, 0.1307, 0.8605], ["O", 0.9756, 0.7542, 0.4135], ["O", 0.1942, 0.1126, 0.7974], ["O", 0.9828, 0.0386, 0.212], ["Ti", 0.1089, 0.9804, 0.7153], ["O", 0.6126, 0.7734, 0.1423], ["O", 0.176, 0.6371, 0.7208], ["O", 0.7648, 0.8049, 0.5563], ["O", 0.1457, 0.5295, 0.5142], ["Zr", 0.0606, 0.6927, 0.5723], ["O", 0.8907, 0.632, 0.6277], ["O", 0.2092, 0.7741, 0.4871], ["O", 0.4216, 0.8045, 0.3979], ["Ti", 0.5682, 0.3166, 0.2201], ["O", 0.113, 0.2069, 0.3685], ["O", 0.2964, 0.27, 0.4713], ["Ti", 0.8538, 0.3825, 0.3077], ["O", 0.4353, 0.7174, 0.9213], ["O", 0.5377, 0.9298, 0.9445], ["Zr", 0.1785, 0.3981, 0.3864], ["O", 0.8726, 0.2714, 0.1687], ["O", 0.645, 0.7673, 0.7832], ["O", 0.6149, 0.5755, 0.0092], ["O", 0.6303, 0.6035, 0.6054], ["O", 0.8916, 0.8304, 0.2157], ["O", 0.1414, 0.8188, 0.2172], ["Ti", 0.9062, 0.6685, 0.2638], ["O", 0.8361, 0.2366, 0.6451], ["O", 0.7632, 0.5886, 0.8238], ["O", 0.9766, 0.0682, 0.689], ["O", 0.2591, 0.5137, 0.0267], ["O", 0.2149, 0.1018, 0.1783], ["Ti", 0.2853, 0.7255, 0.8197], ["Zr", 0.6063, 0.599, 0.2091], ["Ti", 0.7821, 0.5484, 0.9816], ["Zr", 0.3362, 0.9077, 0.544], ["O", 0.2423, 0.3564, 0.2105], ["O", 0.9177, 0.0214, 0.4636], ["Ti", 0.5399, 0.0712, 0.3395], ["Zr", 0.2522, 0.2382, 0.6555], ["O", 0.2559, 0.8599, 0.7343], ["Ti", 0.2706, 0.1302, 0.3604], ["O", 0.635, 0.6687, 0.3849], ["Ti", 0.2873, 0.5483, 0.6238], ["O", 0.7678, 0.9993, 0.05], ["O", 0.609, 0.2147, 0.3467], ["O", 0.3917, 0.5847, 0.4873], ["Ti", 0.511, 0.692, 0.5051], ["O", 0.743, 0.3842, 0.9622], ["O", 0.1954, 0.0347, 0.5876], ["Ti", 0.6227, 0.0604, 0.0319], ["O", 0.3472, 0.8685, 0.1503], ["O", 0.4003, 0.6308, 0.7216], ["O", 0.0131, 0.8284, 0.6957], ["O", 0.4144, 0.0538, 0.4556], ["O", 0.6854, 0.0353, 0.623], ["O", 0.391, 0.2339, 0.7992], ["Zr", 0.0308, 0.9221, 0.3356], ["O", 0.4638, 0.3719, 0.0688], ["O", 0.859, 0.7539, 0.9579], ["O", 0.084, 0.2756, 0.6015], ["Zr", 0.2893, 0.7327, 0.2959], ["Zr", 0.1018, 0.4752, 0.1019], ["Ti", 0.3639, 0.0484, 0.1221], ["O", 0.6978, 0.4164, 0.237], ["O", 0.6635, 0.9689, 0.3758], ["O", 0.1925, 0.7416, 0.9612], ["O", 0.847, 0.5457, 0.3876], ["O", 0.6273, 0.2171, 0.0876], ["O", 0.4954, 0.8297, 0.6091], ["Zr", 0.5882, 0.931, 0.7521]]}, "run_times": ["r²SCAN and HSE06 on the channel in our DFT code, 2 runs (3 to 12 atoms): 17 to 235 s each on 16 vCPUs (AMD EPYC, Intel Xeon).", "melt, quench and vibrations of the glass with PET-MAD, 6 runs (105 atoms): 2,243 to 2,755 s each on 4 vCPUs (AMD EPYC).", "r²SCAN relaxation of the glass in our DFT code, 6 runs (105 atoms): 144 to 437 s each on 16 vCPUs (AMD EPYC, Intel Xeon).", "levels of the glass in our DFT code, once with HSE06 and twice with dielectric-dependent PBE0, 6 runs (105 atoms): 324 to 544 s each on 16 vCPUs (AMD EPYC, Intel Xeon).", "melt and quench of the film with PET-MAD, 16 runs (153 atoms): 1,922 to 3,632 s each on 4 vCPUs (AMD EPYC, Intel Xeon).", "relaxation of the sheet on the film with PET-MAD and D3, 16 runs (189 atoms): 472 to 1,123 s each on 4 vCPUs (AMD EPYC).", "r²SCAN+rVV10 relaxation of the stack in our DFT code, 16 runs (189 atoms): 152 to 613 s each on 16 vCPUs (AMD EPYC, Intel Xeon)."]}